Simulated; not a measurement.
{"formula": "WMoTe2Se2", "space_group": "P3m1", "property": "orbital make-up of the electronic states", "method": {"name": "r²SCAN+rVV10, with Löwdin's projections of the states", "program": "our DFT code", "known_error": "In our tests on 61 crystals, our DFT code and VASP agreed within 0.05 eV on a centre and 1 point on a share nine times in ten, but another choice of orbitals often changes a share by 10 to 60% of itself, and typically moves a centre by 0.1 eV, or by 0.3 for an early metal's d and 0.7 for a metal's p."}, "notes": ["Our DFT code projects the states on free atoms' orbitals, made orthogonal by Löwdin's method, and our own script averages over energy, so counts and shares are approximate.", "A shell's centre is the mean energy of the middle 80% of its filled states, over all its element's atoms, and its marks are the means around their 10% and 90% points. Its count includes its share of the bonds, so a formally empty shell has one too.", "Energies are from the valence-band top, and states are counted down to −17 eV. A shell may have gaps between its marks, so its centre is a mean and needn't be a level. Weight in a distant band can pull a mark far out, and the centre too.", "The shares of the highest filled and the lowest empty state are means over any states that are degenerate with them. Those within 0.3 eV can differ, since a flatter band nearby can outweigh that state.", "The rest of the states lies in shells that aren't named, such as most elements' outer s, or in no orbital, as between the atoms. Most metals' empty p shells aren't projected on, so their neighbours' counts and shares take in part of that weight.", "These states are calculated without spin–orbit coupling, which would split Se 4p, Te 5p and W 5d, and could mix or swap the make-up of the band edges.", "The remaining notes are on the crystal's structure and ground state.", "The ground state's two gaps alone don't show whether spin–orbit coupling has inverted the bands.", "With spin–orbit coupling a gap in r²SCAN+rVV10 is usually too narrow, unless the bands are inverted, so it needn't be nearer the real one than the gap without."], "caution": "The crystal's structure or ground state is in some doubt; see the notes after the results.", "structure": {"cell": {"a": 3.415, "c": 27.367}, "sites": [["W", "1a", 0, 0, 0], ["W", "1b", "1/3", "2/3", 0.2503], ["Mo", "1a", 0, 0, 0.4864], ["Mo", "1b", "1/3", "2/3", 0.7358], ["Te", "1a", 0, 0, 0.6685], ["Te", "1a", 0, 0, 0.8032], ["Te", "1b", "1/3", "2/3", 0.0676], ["Te", "1b", "1/3", "2/3", 0.9324], ["Se", "1a", 0, 0, 0.1909], ["Se", "1a", 0, 0, 0.3097], ["Se", "1b", "1/3", "2/3", 0.4272], ["Se", "1b", "1/3", "2/3", 0.5457]], "relaxed_in": "r²SCAN+rVV10", "starting_structure": "a calculated one from the Alexandria database"}, "values": {"filled_shells": {"W 5d": {"electrons_per_atom": 5.1, "centre_eV": -2.91, "lower_mark_eV": -7.4, "upper_mark_eV": -0.7}, "Mo 4d": {"electrons_per_atom": 5.3, "centre_eV": -2.82, "lower_mark_eV": -6.9, "upper_mark_eV": -0.8}, "Te 5s": {"electrons_per_atom": 1.8, "centre_eV": -11.39, "lower_mark_eV": -12.9, "upper_mark_eV": -6.3}, "Te 5p": {"electrons_per_atom": 4.1, "centre_eV": -3.27, "lower_mark_eV": -5.8, "upper_mark_eV": -0.9}, "Se 4p": {"electrons_per_atom": 4.2, "centre_eV": -3.91, "lower_mark_eV": -6.0, "upper_mark_eV": -1.9}}, "shares_within_0.3_eV_of_the_valence_band_top_percent": {"Te 5p": 37, "W 5d": 32, "Mo 4d": 24, "Se 4p": 2, "the rest": 5}, "shares_within_0.3_eV_of_the_conduction_band_bottom_percent": {"Mo 4d": 78, "Se 4p": 11, "W 5d": 4, "the rest": 6}, "shares_of_the_highest_filled_state_percent": {"W 5d": 68, "Te 5p": 16, "Mo 4d": 11, "the rest": 5}, "shares_of_the_lowest_empty_state_percent": {"Mo 4d": 83, "Se 4p": 10, "the rest": 7}}, "ground_state": {"method": "r²SCAN+rVV10", "program": "our DFT code", "energy_above_hull_meV_per_atom": 53, "magnetic_order": "none"}, "notes_on_the_results": {"notes": ["The remaining notes are on the crystal's structure and ground state.", "Another structure of this formula, one from the Materials Project in space group P-3m1, lies 19 meV per atom below the crystal.", "In r²SCAN+rVV10, a gap as narrow as this crystal's is often half the real one, or less."]}, "run_times": {"this_property": ["Our DFT code, r²SCAN+rVV10 single point with density of states (12 atoms, 300 k-points, 1,083-point k-mesh for the density of states): 36 s on 16 vCPUs (AMD EPYC)."]}}